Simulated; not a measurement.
{"formula": "MnPtZn2", "space_group": "Pmmn", "property": "Bader charges", "method": {"name": "r²SCAN, with Bader's analysis of the density", "program": "our DFT code", "known_error": "In our tests on over 100 crystals, our DFT code's and VASP's mean charges of an element differed by 0.01 e in the median, and by about 0.3 e at most, in perchlorates, where our DFT code's match a calculation with all the electrons."}, "notes": ["A Bader charge is not an oxidation state: in a salt it's usually smaller, and in an alloy it also counts how the atoms share the space.", "Our own script averages the atoms' charges, and gives any maximum of the density on a bond between two like atoms of a non-metal or metalloid to those atoms.", "Electrons between the atoms, as in an electride, count as an atom's unless the density has a maximum there.", "The values leave out spin–orbit coupling.", "The remaining notes are on the crystal's structure and ground state.", "r²SCAN can give a metal moments that are too large, or that the real one lacks, and can choose the wrong order."], "caution": "The crystal's structure or ground state is in some doubt; see the notes after the results.", "structure": {"origin_choice": 2, "cell": {"a": 4.429, "b": 5.505, "c": 4.656}, "sites": [["Mn", "2a", 0.25, 0.25, 0.1568], ["Pt", "2b", 0.25, 0.75, 0.1821], ["Zn", "4e", 0.25, 0.5033, 0.673]], "relaxed_in": "r²SCAN", "starting_structure": "a calculated one from the Open Quantum Materials Database"}, "values": {"mean_charges_e": {"Mn": 0.8, "Pt": -1.31, "Zn": 0.25}, "mean_basin_volumes_Å3": {"Mn": 11.3, "Pt": 21.0, "Zn": 12.3}}, "ground_state": {"method": "r²SCAN", "program": "our DFT code", "energy_above_hull_meV_per_atom": 0, "magnetic_order": "antiferromagnetic"}, "notes_on_the_results": {"notes": ["The remaining notes are on the crystal's structure and ground state.", "Learned potentials relaxed some other structures of this formula and put them higher, and DFT didn't calculate them, so one may still be lower.", "A non-collinear magnetic order, of which none was calculated, is likely to be lower.", "In its magnetic order, a distortion strains the crystal by up to 0.5% and shifts atoms by up to 0.05 Å, which is averaged out in the structure that is given."]}, "run_times": {"this_property": ["Our DFT code, r²SCAN single point with Bader charges (16 atoms, 384 k-points, spin-polarised): 75 s on 16 vCPUs (AMD EPYC)."]}}